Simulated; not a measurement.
{"material": "amorphous SiO₂/largely crystalline HfO₂ with an oxide layer of 50% Rb and 50% Zr", "family": "dipole layers between amorphous silica and largely crystalline hafnia", "design": {"dopant": "Rb", "codopant": "Zr", "share": 50}, "added_cations_1e14_per_cm2": {"Rb": 3.63, "Zr": 3.63}, "method": "Learned potentials made this structure. NEP89 quenched the two films, and PET-MAD relaxed them, and then, with every mass set to 25 u, melted the middle of the stack at 5000 K, held it at 3200 K for 4.5 ps, cooled it to 1400 K in 9 ps and then to 100 K, and relaxed it. r²SCAN at 500 eV (PAW, Γ point, dipole correction) then relaxed it for up to 12 steps, towards 0.12 eV/Å. Atoms tagged 0 stayed where the potentials put them, and those tagged 2 moved as one body. The undoped stacks' and crystalline oxides' values were calculated beforehand in the DFT code, with the same PAW files. A threshold shift is the vacuum step of a blank, which is the same stack with a layer of HfO₂, less this stack's.", "check_against_measurements": "This method missed its check: for six elements, differences between mean shifts were 0.32 V off, where 0.25 was allowed and predicting no change gives 0.44. That supports a large change's direction, and not its size. The other quantities are unchecked. No measured shift was compared for Rb. No measured shift was compared for Zr.", "limits": "There is no silicon channel, gate metal or fixed charge, and the layer was put at the interface by hand. The potentials have no explicit long-range electrostatics. PET-MAD's energies favour large dipoles more than r²SCAN's do, so it probably exaggerates differences between layers. The slab's free faces can set its gap. The melt's height is fixed by an assumed volume for each oxide, which the added thickness mostly repeats.", "note": "This is one small glass. Its step scatters from glass to glass by 0.6 to 1.2 V, depending on the layer, so only the mean of many is a prediction. A state's shares are as the DFT code divides it among the atoms, and another division would give other shares.", "zero_of_the_shifts": "The blank only adds HfO₂ to HfO₂, which should shift nothing, yet its vacuum step lies 0.26 ± 0.05 V from that of the stack with no layer, for an unknown cause. So the zero of these shifts is unsure by about that much, and those from the blank were mostly more negative than the measured ones.", "threshold_shift_of_all_cells_V": {"mean": -1.13, "standard_error": 0.084, "cells": 127, "mean_from_the_stack_with_no_layer": -0.869}, "r2SCAN": {"vacuum_step_hafnia_less_silica_eV": -0.438, "slab_gap_eV": 3.937, "highest_filled_state_shares": {"O": 0.94, "Si": 0.0, "Hf": 0.02, "Rb": 0.02, "Zr": 0.02}, "lowest_empty_state_shares": {"O": 0.37, "Si": 0.0, "Hf": 0.57, "Rb": 0.05, "Zr": 0.01}, "threshold_shift_V": -0.512, "largest_force_left_eV_per_angstrom": 0.094, "dopants": {"Rb": {"effective_coordination_number": 6.41, "oxygen_bond_angstrom": 2.926, "share_of_its_oxygens_on_Si": 0.39, "share_of_its_oxygens_on_Hf": 0.61}, "Zr": {"effective_coordination_number": 4.59, "oxygen_bond_angstrom": 2.024, "share_of_its_oxygens_on_Si": 0.18, "share_of_its_oxygens_on_Hf": 0.71}}, "Si_O_Si_bridges": 45, "oxygens_on_one_Si": 6, "O_O_bonds": 0}, "structure_from_the_learned_potentials": {"cell_angstrom": [10.5, 10.5, 29.0], "elements": "O O O O Si O O Si O O O Si O O Si O O Si O O O O O O O O O O Si O Si O Si O O Si O Si O O O O Si O Si O O Si O O Si Si Si O O Si O O O O O Si Si O Si Si O Si Si Si O O O O O O O O O O Hf Hf Hf Hf Hf O Hf O O Hf Hf O O O O O O O O Hf O O O Hf Hf O Hf O O Hf Hf O Hf O O Hf O O O O O O Hf O O Hf Hf Hf O O Hf Hf Hf O Hf O O O O O O O O O Rb O O O O Zr Zr Rb Zr O Rb O O Rb O Zr O O", "tags": "010000101011000010001100101101100111011101101010101010001111111000110110212121212221211122121222221122121221111222212111122112112111222211111221111111111111111111", "positions_angstrom": [[1.927, 1.31, 7.512], [8.807, 7.74, 12.602], [3.949, 4.829, 5.741], [0.362, 1.265, 5.392], [1.901, 1.433, 5.88], [4.692, 8.739, 5.257], [7.008, 6.126, 12.168], [2.369, 4.428, 5.871], [9.389, 0.852, 11.508], [0.579, 6.617, 7.315], [1.17, 6.563, 11.469], [5.741, 5.236, 11.675], [9.398, 4.539, 7.092], [5.057, 4.369, 7.942], [8.849, 8.543, 5.937], [2.846, 0.21, 5.365], [0.445, 9.134, 11.636], [0.757, 1.27, 8.629], [10.086, 7.746, 5.216], [2.122, 8.178, 5.736], [9.122, 9.681, 14.349], [9.474, 5.28, 11.724], [7.41, 8.107, 5.304], [7.438, 3.297, 8.318], [5.411, 2.443, 9.65], [5.612, 6.641, 6.551], [5.085, 8.012, 9.535], [2.786, 8.304, 10.625], [5.364, 5.053, 6.511], [1.469, 4.052, 11.535], [4.602, 1.296, 10.365], [6.166, 9.104, 7.375], [8.04, 3.655, 6.84], [3.117, 1.859, 10.66], [0.164, 5.101, 9.423], [9.241, 8.108, 9.088], [9.86, 1.13, 7.824], [10.092, 10.194, 10.69], [4.943, 0.322, 14.135], [0.813, 2.479, 9.705], [2.357, 2.89, 5.318], [8.899, 9.512, 9.814], [8.434, 6.551, 11.568], [6.804, 4.389, 6.03], [1.664, 2.456, 11.118], [1.598, 4.3, 7.327], [4.764, 8.866, 12.17], [5.981, 8.136, 6.068], [7.119, 9.784, 12.853], [1.528, 5.65, 5.116], [5.524, 10.178, 12.787], [9.491, 1.085, 6.237], [6.058, 3.734, 9.033], [8.904, 10.156, 5.785], [3.611, 9.394, 7.563], [0.962, 7.053, 5.798], [5.479, 4.1, 12.746], [0.34, 7.899, 9.386], [8.448, 6.99, 9.991], [0.813, 0.026, 9.647], [6.251, 4.795, 10.208], [8.037, 8.662, 13.712], [4.312, 7.856, 10.962], [8.875, 8.168, 7.511], [4.966, 9.235, 8.454], [0.256, 5.11, 7.83], [4.504, 6.334, 11.51], [0.451, 5.194, 11.01], [3.306, 9.262, 5.964], [1.214, 7.997, 10.746], [4.823, 0.026, 9.41], [8.444, 2.309, 6.017], [2.576, 6.554, 23.821], [8.015, 5.756, 18.235], [2.572, 1.305, 23.824], [1.224, 1.757, 12.486], [6.074, 8.994, 23.88], [5.627, 3.066, 15.876], [4.321, 1.344, 21.87], [0.822, 2.883, 18.277], [9.575, 5.183, 22.35], [4.324, 2.597, 23.454], [0.826, 7.846, 23.452], [0.814, 1.451, 19.772], [7.823, 7.847, 23.452], [2.538, 5.313, 20.248], [5.287, 2.432, 14.053], [9.762, 5.392, 20.228], [7.824, 1.347, 21.869], [0.825, 2.596, 23.453], [9.285, 4.157, 18.675], [2.575, 8.994, 23.884], [0.612, 0.294, 18.084], [0.826, 4.068, 22.064], [0.82, 1.345, 21.868], [2.575, 3.746, 23.882], [9.573, 6.551, 23.822], [7.822, 6.596, 21.867], [9.932, 1.967, 14.673], [10.293, 1.774, 16.74], [6.073, 6.553, 23.822], [9.575, 3.742, 23.875], [2.625, 0.175, 20.108], [2.577, 10.433, 22.355], [5.833, 4.101, 17.542], [6.074, 1.304, 23.824], [6.074, 5.183, 22.351], [9.553, 0.101, 20.218], [8.618, 0.709, 17.827], [7.888, 1.419, 19.589], [0.821, 6.854, 19.649], [7.824, 9.32, 22.064], [6.074, 10.433, 22.354], [9.575, 8.991, 23.875], [6.075, 3.745, 23.879], [7.598, 6.999, 19.773], [4.322, 6.594, 21.865], [1.634, 1.779, 15.899], [7.922, 8.385, 17.934], [0.995, 5.432, 18.099], [9.508, 2.608, 19.978], [4.324, 4.067, 22.065], [4.324, 7.845, 23.452], [9.342, 3.504, 16.809], [2.651, 7.738, 19.564], [7.825, 2.597, 23.453], [4.342, 6.67, 19.757], [7.653, 7.033, 16.478], [4.324, 9.318, 22.065], [9.507, 7.96, 20.01], [9.614, 9.35, 18.508], [4.137, 1.429, 19.862], [9.576, 10.432, 22.352], [0.828, 9.319, 22.065], [2.575, 5.182, 22.352], [7.824, 4.069, 22.063], [6.273, 5.635, 16.319], [2.499, 2.68, 20.17], [7.303, 3.171, 18.703], [6.104, 5.481, 20.262], [5.84, 7.926, 19.515], [9.575, 1.3, 23.825], [0.823, 6.594, 21.867], [0.417, 7.952, 17.875], [4.043, 5.964, 14.524], [3.39, 2.945, 13.926], [4.311, 2.758, 18.352], [2.065, 7.569, 15.509], [5.325, 0.948, 11.77], [1.498, 2.916, 14.302], [0.779, 6.404, 16.193], [8.348, 4.427, 14.353], [2.56, 4.056, 18.693], [1.182, 4.749, 15.015], [2.002, 9.808, 13.896], [4.189, 5.331, 18.138], [9.363, 6.648, 15.674], [2.908, 9.408, 17.369], [6.023, 0.627, 20.055], [8.794, 0.96, 13.407], [7.235, 2.037, 13.582], [7.068, 7.936, 14.749]]}, "structure_after_r2SCAN": {"cell_angstrom": [10.5, 10.5, 29.0], "elements": "O O O O Si O O Si O O O Si O O Si O O Si O O O O O O O O O O Si O Si O Si O O Si O Si O O O O Si O Si O O Si O O Si Si Si O O Si O O O O O Si Si O Si Si O Si Si Si O O O O O O O O O O Hf Hf Hf Hf Hf O Hf O O Hf Hf O O O O O O O O Hf O O O Hf Hf O Hf O O Hf Hf O Hf O O Hf O O O O O O Hf O O Hf Hf Hf O O Hf Hf Hf O Hf O O O O O O O O O Rb O O O O Zr Zr Rb Zr O Rb O O Rb O Zr O O", "tags": "010000101011000010001100101101100111011101101010101010001111111000110110212121212221211122121222221122121221111222212111122112112111222211111221111111111111111111", "positions_angstrom": [[1.927, 1.31, 7.512], [8.812, 7.732, 12.561], [3.949, 4.829, 5.741], [0.362, 1.265, 5.392], [1.901, 1.433, 5.88], [4.692, 8.739, 5.257], [6.976, 6.152, 12.157], [2.369, 4.428, 5.871], [9.387, 0.902, 11.428], [0.579, 6.617, 7.315], [1.106, 6.562, 11.496], [5.727, 5.236, 11.665], [9.398, 4.539, 7.092], [5.057, 4.369, 7.942], [8.849, 8.543, 5.937], [2.846, 0.21, 5.365], [0.426, 9.152, 11.628], [0.757, 1.27, 8.629], [10.086, 7.746, 5.216], [2.122, 8.178, 5.736], [9.124, 9.7, 14.277], [9.423, 5.248, 11.692], [7.41, 8.107, 5.304], [7.438, 3.297, 8.318], [5.447, 2.452, 9.682], [5.612, 6.641, 6.551], [5.059, 8.014, 9.534], [2.76, 8.275, 10.645], [5.364, 5.053, 6.511], [1.435, 4.046, 11.532], [4.598, 1.304, 10.345], [6.166, 9.104, 7.375], [8.04, 3.655, 6.84], [3.113, 1.893, 10.583], [0.168, 5.105, 9.42], [9.231, 8.105, 9.089], [9.86, 1.13, 7.824], [10.09, 10.207, 10.666], [4.988, 0.284, 14.146], [0.797, 2.489, 9.684], [2.357, 2.89, 5.318], [8.895, 9.513, 9.802], [8.406, 6.542, 11.545], [6.804, 4.389, 6.03], [1.665, 2.46, 11.084], [1.598, 4.3, 7.327], [4.754, 8.841, 12.17], [5.981, 8.136, 6.068], [7.125, 9.78, 12.759], [1.528, 5.65, 5.116], [5.523, 10.158, 12.772], [9.491, 1.085, 6.237], [6.066, 3.742, 9.038], [8.904, 10.156, 5.785], [3.611, 9.394, 7.563], [0.962, 7.053, 5.798], [5.474, 4.092, 12.725], [0.328, 7.891, 9.392], [8.422, 6.982, 9.967], [0.823, 0.019, 9.63], [6.259, 4.817, 10.198], [8.038, 8.676, 13.649], [4.291, 7.84, 10.963], [8.875, 8.168, 7.511], [4.966, 9.235, 8.454], [0.256, 5.11, 7.83], [4.473, 6.311, 11.487], [0.415, 5.188, 11.011], [3.306, 9.262, 5.964], [1.183, 7.991, 10.763], [4.84, 0.044, 9.382], [8.444, 2.309, 6.017], [2.564, 6.57, 23.717], [7.987, 5.74, 18.124], [2.56, 1.32, 23.72], [1.234, 1.715, 12.425], [6.062, 9.01, 23.776], [5.644, 3.088, 15.835], [4.309, 1.36, 21.766], [0.852, 2.838, 18.151], [9.563, 5.198, 22.246], [4.312, 2.613, 23.35], [0.813, 7.862, 23.348], [0.819, 1.435, 19.665], [7.811, 7.862, 23.347], [2.525, 5.32, 20.146], [5.287, 2.409, 14.041], [9.72, 5.412, 20.129], [7.811, 1.362, 21.765], [0.812, 2.612, 23.348], [9.286, 4.158, 18.581], [2.563, 9.01, 23.779], [0.603, 0.26, 17.991], [0.814, 4.084, 21.96], [0.808, 1.361, 21.764], [2.563, 3.761, 23.777], [9.561, 6.566, 23.718], [7.81, 6.612, 21.763], [9.91, 2.001, 14.574], [10.266, 1.752, 16.657], [6.06, 6.569, 23.718], [9.562, 3.758, 23.771], [2.624, 0.185, 20.0], [2.565, 10.448, 22.251], [5.839, 4.149, 17.506], [6.062, 1.32, 23.72], [6.062, 5.199, 22.247], [9.542, 0.105, 20.112], [8.611, 0.708, 17.717], [7.887, 1.421, 19.493], [0.808, 6.851, 19.558], [7.812, 9.335, 21.96], [6.062, 10.449, 22.25], [9.563, 9.006, 23.771], [6.063, 3.76, 23.774], [7.589, 6.989, 19.674], [4.31, 6.61, 21.761], [1.61, 1.667, 15.79], [7.909, 8.378, 17.838], [0.949, 5.402, 18.026], [9.523, 2.607, 19.86], [4.312, 4.083, 21.96], [4.312, 7.861, 23.348], [9.343, 3.495, 16.721], [2.63, 7.743, 19.454], [7.813, 2.613, 23.348], [4.32, 6.684, 19.656], [7.64, 7.032, 16.387], [4.312, 9.333, 21.961], [9.5, 7.971, 19.921], [9.603, 9.334, 18.413], [4.136, 1.437, 19.763], [9.564, 10.448, 22.248], [0.816, 9.335, 21.961], [2.563, 5.198, 22.248], [7.812, 4.085, 21.959], [6.24, 5.66, 16.227], [2.499, 2.685, 20.07], [7.311, 3.173, 18.628], [6.085, 5.466, 20.132], [5.832, 7.921, 19.416], [9.563, 1.316, 23.72], [0.811, 6.609, 21.763], [0.388, 7.917, 17.769], [4.0, 5.911, 14.511], [3.39, 2.877, 13.854], [4.333, 2.798, 18.282], [2.015, 7.543, 15.389], [5.255, 0.924, 11.769], [1.496, 2.868, 14.249], [0.742, 6.387, 16.116], [8.302, 4.4, 14.306], [2.552, 4.054, 18.597], [1.216, 4.678, 15.033], [2.036, 9.804, 13.858], [4.159, 5.357, 18.03], [9.334, 6.629, 15.552], [2.91, 9.399, 17.249], [6.02, 0.64, 19.961], [8.788, 0.974, 13.326], [7.213, 2.023, 13.504], [7.049, 7.987, 14.689]]}, "run_times": ["melt and quench of 2 cells with the learned potential PET-MAD, 64 runs (162 atoms): 2,123 to 4,220 s each on 4 vCPUs (AMD EPYC, Intel Xeon).", "r²SCAN relaxation, 127 runs (162 atoms): 100 to 1,238 s each on 16 vCPUs (AMD EPYC, Intel Xeon).", "HSE06 single point, 4 runs (162 atoms): 411 to 592 s each on 16 vCPUs (AMD EPYC)."]}